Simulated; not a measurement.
{"formula": "Cs2AgIrF6", "space_group": "Fm-3m", "property": "Mössbauer parameters", "of": {"nucleus": "193Ir"}, "method": {"name": "r²SCAN", "program": "dft", "known_error": "In our tests its isomer shifts missed 7 measured ones by 0.12 mm/s on average, of a range of 2.5, but none was in an alloy."}, "notes": ["The parameters are for atoms at rest. They are calculated with harder PAW data than usual. Velocities are for the γ ray of 73 keV.", "The isomer shift is against Ir metal, from the density at the nucleus by a straight line that is fitted to the measured shifts of 7 sites. So few sites make the known error itself unsure, and five of them are complex ions, which we calculated in salts of our own choice.", "The values leave out spin–orbit coupling.", "The remaining notes are on the crystal's structure and ground state.", "r²SCAN puts Cu's and Ag's filled d levels too high, so such a compound's gap is typically 1 to 2 eV too narrow, and can close.", "With spin–orbit coupling a gap in r²SCAN is usually too narrow, so it needn't be nearer the real one than the gap without."], "values": {"sites": {"Ir": {"isomer_shift_mm_per_s": -3.16, "quadrupole_splitting_mm_per_s": 0}}}, "structure": {"cell": {"a": 8.898}, "sites": [["Cs", "8c", 0.25, 0.25, 0.25], ["Ag", "4a", 0, 0, 0], ["Ir", "4b", 0.5, 0.5, 0.5], ["F", "24e", 0.272, 0, 0]], "relaxed_in": "r²SCAN", "starting_structure": "a calculated one from the Alexandria database"}, "ground_state": {"method": "r²SCAN", "program": "dft", "energy_above_hull_meV_per_atom": 37, "magnetic_order": "none"}, "notes_on_the_results": {"notes": ["By Löwdin's projections, Ir's d orbitals hold 7.17 electrons. These counts move charge from anions to cations, so they compare only between sites with like neighbours, and to about 0.03 electron."]}, "run_times": {"this_property": ["r²SCAN single point with electric field gradients (10 atoms, 6×6×6 k-mesh, 800 eV cutoff): 32 s on 4 vCPUs (Intel Xeon).", "r²SCAN single point (10 atoms, 6×6×6 k-mesh): 8 s on 4 vCPUs (Intel Xeon).", "Together these used 2.7 vCPU-minutes."]}}